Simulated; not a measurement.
{"formula": "CoPtCu", "space_group": "P4/nmm", "property": "magnetocrystalline anisotropy and orbital moments", "method": {"name": "r²SCAN with spin–orbit coupling, in the projected form, by second variation, summed by tetrahedra", "program": "dft", "known_error": "On 20 ferromagnetic metals in our tests, given their measured structures and orders, it had the measured easy direction for 16 and the anisotropy constant within a factor of two for 10, but another order can reverse its sign. r²SCAN has no unique form for spins that can tilt. On 60 random magnets with small cells, in the DFT code but with smearing, older PAW data and coarser k-meshes, the spin–orbit part in its multicollinear form, which we trust less, differed from the projected form's by a median of 21%, and had the other sign for 6. In the projected form, second variation came within 10% of self-consistent runs for 56 of the 58 of those that had both."}, "notes": ["With so heavy an element, second variation can be a third off a self-consistent result.", "The anisotropy is for 0 K, and includes the dipolar energy. We haven't tested the orbital moments against measurements.", "The remaining notes are on the crystal's structure and ground state.", "r²SCAN puts the magnetic metals Cr, Fe and Co too low in energy beside many of their compounds, so one that has been made can seem unstable, most of all where that element is among its competing phases.", "r²SCAN can give a metal moments that are too large, or that the real one lacks, and can choose the wrong order."], "structure": {"origin_choice": 2, "cell": {"a": 2.691, "c": 10.488}, "sites": [["Co", "2c", 0.25, 0.25, 0.0752], ["Pt", "2c", 0.25, 0.25, 0.7526], ["Cu", "2c", 0.25, 0.25, 0.423]], "relaxed_in": "r²SCAN", "starting_structure": "a calculated one from the Alexandria database"}, "values": {"anisotropy_constant_MJ_per_m3": -2.71, "anisotropy_energy_meV_per_magnetic_atom": -0.64, "easy_plane_at_right_angles_to": "c", "direction_is_clear_of_the_k_point_error": true, "field_that_turns_it_out_of_the_plane_T": 10, "spin_magnetisation_T": 0.68, "orbital_moments_μB": {"spins along c": {"Co": 0.079, "Pt": 0.053}, "spins along a": {"Co": 0.055, "Pt": 0.07}}}, "ground_state": {"method": "r²SCAN", "program": "dft", "energy_above_hull_meV_per_atom": 60, "magnetic_order": "ferromagnetic"}, "notes_on_the_results": {"notes": ["Spin–orbit coupling is added to the collinear state by second variation. In r²SCAN the spin moments within atomic spheres are Co 2.12, Pt 0.22 μB.", "The spins lie in the plane at right angles to c. Along c they cost 0.64 meV per magnetic atom more, so K = −2.71 MJ/m³, to within about 0.10 from the k-points and how they are summed.", "In meV per magnetic atom, the energy along a less that along c is made of −0.58 from spin–orbit coupling in second variation with smearing, −0.01 from removing the smearing and −0.06 from the dipolar fields between the atoms (without a sample's shape). Half the change in each element's spin–orbit energy is Co +0.22, Pt −0.79, Cu +0.05. That splits what two elements cause together equally between them, and would add up to the first part if second order were exact.", "Orbital moments are means over a site's atoms, projected on orthogonalised (Löwdin) atomic orbitals, in second variation, and positive where parallel to the atom's spin.", "As a magnet it has no easy axis, and so no magnetic hardness.", "The dipolar part is summed over the spin density of the run without spin–orbit coupling. It leaves out each atom's field on itself, taking an atom to be all the points that lie nearest to it.", "In its projected form, r²SCAN sees the spin density only along the direction that is being tested, so a tilt of the spins away from that direction has no exchange field.", "The finest k-mesh has 17,496 points. The directions' energies are summed on it by tetrahedra, which have no smearing but converge more slowly with the k-mesh. The density, the spin and orbital moments and the elements' shares have a Gaussian smearing of 0.1 eV. The PAW data and the cutoff, of 627 eV, are the defaults of the DFT code."]}, "run_times": {"this_property": ["r²SCAN single point (6 atoms, 648 k-points, spin-polarised): 57 s on 4 vCPUs (Intel Xeon).", "NumPy and SciPy, dipolar sum over the spin density: 6 s on 4 vCPUs (Intel Xeon).", "r²SCAN single point with force-theorem magnetic anisotropy, continued from the converged state, 2 runs (6 atoms, 648 k-points, spin-polarised): 7.3 min (5,184-point k-mesh for the non-self-consistent bands) and 15 min (17,496-point k-mesh for the non-self-consistent bands) on 4 vCPUs (Intel Xeon).", "Together these used 95 vCPU-minutes."]}}